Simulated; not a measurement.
{"material": "Gd₃Si₅ on Ga₂AsP(001)", "family": "semiconductors under one contact", "design": {"semiconductor": "Ga2AsP", "face": "(001)", "contact": "Gd3Si5"}, "name": "Gd₃Si₅ on Ga₂AsP(001)", "semiconductor": "Ga2AsP", "semiconductor_face": "(001)", "contact": "Gd3Si5", "contact_structure": "AlB₂ type with ordered vacancies", "contact_space_group": "P-62m", "spin": "none, so any magnetic order is left out", "terminating_element": null, "segregated_element": null, "method": "Periodic cells of alternating semiconductor and contact, each with two interfaces and its own orientation of the contact, which takes the strain. The learned potential PET-MAD chose each cell's endings and arrangement. Our DFT code then relaxed all but the semiconductor's middle in r²SCAN (PAW, 480 eV). A barrier joins r²SCAN's Fermi level to the bulk's HSE06 band edges through the electrostatic potential in that middle, with spin–orbit coupling in the valence edge. It and the interface energy are means of the cell's two interfaces. The interface energy is against the bulk semiconductor and the strained contact, whose strain energy is the learned potential's, at the chemical potentials given, which are in the middle of any range that is left free, and against the pure element for any added atoms. That with no reservoir has each cell at the potentials that favour it least, of those that the two crystals allow with the difference between the two mixed elements held as given. A relaxation has settled once its forces are under 0.12 eV/Å and the next step promises under 0.03 eV, or once they are under 0.35 eV/Å and two steps have gained under 0.03 eV.", "check_against_measurements": {"summary": "The calculated electron barriers were compared with 84 published values, for cleanly laid metals and a few silicides on 16 semiconductors, and their difference between two semiconductors under one contact was 0.42 eV off (root mean square), or 0.38 eV without two partly finished cases. Diamond, SiC, GaN and ZnO were then set aside, as their barriers had been 0.6 to 1.2 eV off in separate checks of changing the contact, and on the other eleven it was 0.30 eV off, against 0.58 eV for predicting none, with barriers that were 0.16 eV too low on average, and nearly 0.4 eV on ZnS, ZnTe and CdTe. The difference between two contacts on one III–V crystal was worse than predicting none, and so was that between two nitrides or other such compounds on Si or Ge. On Ge, counting a later comparison, six of the seven contacts that were calculated under 0.35 eV measure 0.49 to 0.60. The ordered alloys, InAs, GaSb, AlSb, AlP, BP, BAs, BeTe, CdSe, the polar faces of CdS, compound contacts on any of these but Si and Ge, hole barriers, interface energies and the effect of changing the face are unchecked.", "properties": {"electron barrier": {"bar": "missed, with an error in a change of 0.42 eV, against a bar of 0.40 and 1.50 for predicting no change, once two partly finished cases are counted", "least_change_taken_as_resolved": "0.45 eV"}}, "failed": {"a barrier's change between two contacts on one III–V crystal": "an error in a change of 0.22 eV, against a bar of 0.40 and 0.17 for predicting no change", "a barrier's change between two nitrides or other such compounds on Si or Ge": "an error in a change of 0.36 eV, against a bar of 0.40 and 0.26 for predicting no change"}}, "known_limit": "Where our DFT code holds a lanthanide's 4f shell in the core, it uses pslibrary's PAW files with an added f projector. That projector was set by agreement with VASP, so a repeat in VASP isn't wholly independent.", "notes": ["arsenic's chemical potential is against its layers as r²SCAN relaxed them, which lie much further apart than in grey arsenic", "the 4f electrons of Gd are held in the core, as for a trivalent atom", "every interface is clean and at 0 K; the search lets the outer 3 to 4 Å of each crystal mix, which for a reactive metal can take up most or all of the contact, as that may be only 11 Å thick", "the search is short and can miss the lowest arrangement, and the barriers have no image lowering or band bending", "the k-mesh is shifted to leave out the zone's centre, so states at a band's very edge aren't sampled; a negative barrier means that the Fermi level lies in the band, and its size is rough", "VASP supplied the band edges' small steps from the k-mesh to the true extrema, and the spin–orbit shift", "the learned potential was given Y in place of Gd", "the two mixed elements' chemical potentials differ as the energies of formation of GaAs and GaP do, or as nearly as the contact allows", "Ga₂AsP is an ordered crystal, which stands for the alloy with equal parts"], "caution": "Some of these results are doubtful; see the notes after them.", "electron_barrier_eV": 0.54, "hole_barrier_eV": 1.27, "hse06_band_gap_eV": 1.81, "interface_energy_J_per_m2": -0.2, "interface_energy_with_no_reservoir_J_per_m2": 0.78, "values_are": "means over the cells", "cells_without_a_result": 0, "barrier_standard_error_eV": 0.1, "barrier_standard_error_is": "from the difference between a cell's two interfaces", "chemical_potentials_against_the_elements_eV": {"Ga": -0.44, "As": -0.44, "P": -0.59, "Gd": -0.98, "Si": -0.59}, "cells": [{"contact_face": "(11-20)", "contact_strains_percent": [1.6, -6.0], "area_angstrom2": 92.7, "formula": "As30Ga54Gd32P30Si38", "electron_barrier_eV": 0.45, "hole_barrier_eV": 1.36, "interface_energy_J_per_m2": -0.38, "rough_electron_barriers_at_the_semiconductors_upper_and_lower_faces_from_the_field_in_its_middle_eV": [0.57, 0.33], "k_mesh": [4, 2, 1], "largest_force_eV_per_angstrom": 0.1, "relaxation_settled": true, "thickest_mixed_layer_angstrom": 1.6, "contact_atoms": 70, "contact_atoms_over_3.6_angstrom_from_the_semiconductors": 50, "structure_from_the_learned_potential": {"lattice_angstrom": [[0.0, 7.861, 0.0], [-11.791, 0.0, 0.0], [2.074, -0.013, 42.409]], "species": ["Si", "Si", "Si", "Si", "Si", "Si", "Si", "Si", "Gd", "Gd", "Gd", "Gd", "Gd", "Gd", "P", "P", "P", "P", "P", "P", "Ga", "Ga", "Ga", "Ga", "Ga", "Ga", "As", "As", "As", "As", "As", "As", "Ga", "Ga", "Ga", "Ga", "Ga", "Ga", "P", "P", "P", "P", "P", "P", "Ga", "Ga", "Ga", "Ga", "Ga", "Ga", "As", "As", "As", "As", "As", "As", "Ga", "Ga", "Ga", "Ga", "Ga", "Ga", "P", "P", "P", "P", "P", "P", "Ga", "Ga", "Ga", "Ga", "Ga", "Ga", "As", "As", "As", "As", "As", "As", "Ga", "Ga", "Ga", "Ga", "Ga", "Ga", "P", "P", "P", "P", "P", "P", "Ga", "Ga", "Ga", "Ga", "Ga", "Ga", "As", "As", "As", "As", "As", "As", "Ga", "Ga", "Ga", "Ga", "Ga", "Ga", "P", "P", "P", "P", "P", "P", "Ga", "Ga", "Ga", "Ga", "Ga", "Ga", "Gd", "Gd", "As", "As", "As", "As", "As", "As", "Gd", "Gd", "Gd", "Gd", "Gd", "Gd", "Si", "Si", "Si", "Si", "Si", "Si", "Si", "Si", "Si", "Si", "Gd", "Gd", "Gd", "Gd", "Gd", "Gd", "Si", "Si", "Si", "Si", "Si", "Si", "Si", "Si", "Si", "Si", "Gd", "Gd", "Gd", "Gd", "Gd", "Gd", "Si", "Si", "Si", "Si", "Si", "Si", "Si", "Si", "Si", "Si", "Gd", "Gd", "Gd", "Gd", "Gd", "Gd"], "cartesian_positions_angstrom": [[-11.892, 7.861, -18.026], [-0.035, 3.93, -15.995], [-7.924, 3.929, -15.943], [-3.974, 7.861, -15.947], [-4.257, 3.93, -15.863], [-7.833, 7.86, -15.873], [-2.066, 3.929, -14.922], [-10.083, 7.86, -14.958], [-7.907, 1.984, -13.778], [-3.949, 1.93, -13.777], [-3.944, 5.932, -13.776], [-7.905, 5.877, -13.778], [-11.8, 5.827, -13.725], [-11.798, 2.031, -13.728], [-5.926, 7.86, -12.792], [-5.911, 3.93, -12.784], [-1.932, 7.86, -12.79], [-9.838, 3.928, -12.712], [-2.002, 3.931, -12.556], [-9.8, 7.86, -12.615], [-3.954, 7.861, -11.234], [-7.837, 3.929, -11.2], [-7.717, 7.862, -11.177], [-4.097, 3.93, -11.176], [-11.676, 3.929, -11.124], [-0.106, 7.859, -11.193], [-7.852, 1.969, -9.762], [-3.94, 5.907, -9.777], [-7.853, 5.89, -9.763], [-3.939, 1.952, -9.777], [-11.789, 5.91, -9.746], [-11.789, 1.946, -9.747], [-5.894, 1.96, -8.29], [-9.812, 1.954, -8.293], [-1.978, 1.967, -8.301], [-9.812, 5.904, -8.293], [-1.979, 5.89, -8.301], [-5.895, 5.9, -8.291], [-9.823, 7.859, -6.97], [-9.825, 3.928, -6.985], [-5.896, 7.859, -6.972], [-5.892, 3.929, -6.979], [-1.97, 7.859, -6.985], [-1.969, 3.928, -6.98], [-7.861, 7.862, -5.61], [-7.861, 3.931, -5.61], [-3.93, 7.862, -5.61], [-3.93, 3.931, -5.61], [0.0, 0.0, -5.61], [0.0, 3.931, -5.61], [-7.861, 1.965, -4.171], [-7.861, 5.896, -4.171], [-3.93, 1.965, -4.171], [-3.93, 5.896, -4.171], [-11.791, 1.965, -4.171], [-11.791, 5.896, -4.171], [-9.826, 1.965, -2.731], [-9.826, 5.896, -2.731], [-5.896, 1.965, -2.731], [-5.896, 5.896, -2.731], [-1.965, 1.965, -2.731], [-1.965, 5.896, -2.731], [-9.826, 7.862, -1.39], [-9.826, 3.931, -1.39], [-5.896, 7.862, -1.39], [-5.896, 3.931, -1.39], [-1.965, 7.862, -1.39], [-1.965, 3.931, -1.39], [-7.861, 7.862, -0.048], [-7.861, 3.931, -0.048], [-3.93, 7.862, -0.048], [-3.93, 3.931, -0.048], [0.0, 0.0, -0.048], [0.0, 3.931, -0.048], [-7.861, 1.965, 1.39], [-7.861, 5.896, 1.39], [-3.93, 1.965, 1.39], [-3.93, 5.896, 1.39], [-11.791, 1.965, 1.39], [-11.791, 5.896, 1.39], [-9.826, 1.965, 2.83], [-9.826, 5.896, 2.83], [-5.896, 1.965, 2.83], [-5.896, 5.896, 2.83], [-1.965, 1.965, 2.83], [-1.965, 5.896, 2.83], [-9.826, 7.862, 4.172], [-9.826, 3.931, 4.172], [-5.896, 7.862, 4.172], [-5.896, 3.931, 4.172], [-1.965, 7.862, 4.172], [-1.965, 3.931, 4.172], [-7.861, 7.862, 5.513], [-7.861, 3.931, 5.513], [-3.93, 7.862, 5.513], [-3.93, 3.931, 5.513], [0.0, 0.0, 5.513], [0.0, 3.931, 5.513], [-7.805, 1.959, 6.945], [-7.946, 5.9, 6.94], [-3.943, 1.96, 6.97], [-4.007, 5.902, 6.974], [-11.701, 1.959, 6.971], [-11.764, 5.899, 6.967], [-1.926, 1.96, 8.289], [-1.978, 5.911, 8.289], [-6.027, 5.915, 8.38], [-9.71, 1.932, 8.421], [-5.884, 1.962, 8.448], [-9.848, 5.902, 8.481], [-6.009, 3.96, 9.741], [-9.715, 3.896, 9.766], [-1.953, 3.934, 9.713], [-6.028, -0.012, 9.782], [-1.924, 0.005, 9.764], [-9.729, 7.868, 9.854], [-4.122, 7.221, 10.915], [-4.154, 4.632, 10.937], [-11.585, 3.289, 10.968], [-11.563, 0.692, 11.116], [-7.848, 3.928, 11.31], [-7.846, 7.859, 11.425], [-2.343, 2.034, 11.84], [-1.672, 5.911, 11.886], [-7.826, 5.834, 12.8], [-7.841, 2.024, 12.804], [-3.79, 7.821, 13.307], [-3.834, 4.023, 13.334], [-0.153, 3.876, 13.34], [-0.116, 7.879, 13.569], [-9.974, 5.906, 14.732], [-9.962, 1.943, 14.765], [-5.71, 1.915, 14.801], [-5.715, 5.918, 14.817], [-1.951, 1.952, 15.153], [-2.009, 5.86, 15.157], [-7.835, 7.849, 15.875], [-3.91, 3.892, 16.16], [-3.905, 7.85, 16.155], [0.006, 3.929, 16.153], [-9.555, 3.928, 16.938], [-9.963, 7.844, 17.0], [-6.069, 3.91, 17.086], [-1.878, 7.848, 17.34], [-5.921, 7.855, 17.293], [-1.955, 3.91, 17.434], [-3.959, 5.864, 18.383], [-3.957, 1.961, 18.407], [-0.002, 5.871, 18.41], [0.004, 1.963, 18.406], [-7.859, 5.915, 18.331], [-7.867, 1.92, 18.333], [-9.83, 7.844, 19.41], [-9.819, 3.918, 19.387], [-5.677, 7.842, 19.675], [-5.799, 3.913, 19.542], [-2.246, 7.843, 19.73], [-2.212, 3.916, 19.76], [-0.054, 7.849, 20.637], [-0.019, 3.916, 20.685], [-7.833, 7.849, 20.631], [-7.852, 3.918, 20.67], [-9.824, 5.899, 21.777], [-9.824, 1.933, 21.78], [-5.939, 5.862, 21.845], [-5.94, 1.969, 21.844], [-1.921, 5.869, 21.889], [-1.921, 1.962, 21.887], [-3.943, 7.846, 22.729], [-3.934, 3.915, 22.777], [-11.753, 7.843, 22.986], [-11.622, 3.913, 23.064], [-7.892, 7.844, 22.999], [-8.033, 3.915, 23.059], [-5.862, 7.849, 24.164], [-5.875, 3.917, 24.132], [-2.018, 7.849, 24.152], [-1.973, 3.917, 24.145], [-3.928, 5.884, 25.218], [-3.928, 1.95, 25.217], [-0.022, 5.847, 25.247], [-0.021, 1.985, 25.245], [-7.816, 5.859, 25.284], [-7.817, 1.975, 25.282]]}, "structure_relaxed_in_r2scan": {"lattice_angstrom": [[0.0, 7.861, 0.0], [-11.791, 0.0, 0.0], [2.063, -0.001, 42.48]], "species": ["Si", "Si", "Si", "Si", "Si", "Si", "Si", "Si", "Gd", "Gd", "Gd", "Gd", "Gd", "Gd", "P", "P", "P", "P", "P", "P", "Ga", "Ga", "Ga", "Ga", "Ga", "Ga", "As", "As", "As", "As", "As", "As", "Ga", "Ga", "Ga", "Ga", "Ga", "Ga", "P", "P", "P", "P", "P", "P", "Ga", "Ga", "Ga", "Ga", "Ga", "Ga", "As", "As", "As", "As", "As", "As", "Ga", "Ga", "Ga", "Ga", "Ga", "Ga", "P", "P", "P", "P", "P", "P", "Ga", "Ga", "Ga", "Ga", "Ga", "Ga", "As", "As", "As", "As", "As", "As", "Ga", "Ga", "Ga", "Ga", "Ga", "Ga", "P", "P", "P", "P", "P", "P", "Ga", "Ga", "Ga", "Ga", "Ga", "Ga", "As", "As", "As", "As", "As", "As", "Ga", "Ga", "Ga", "Ga", "Ga", "Ga", "P", "P", "P", "P", "P", "P", "Ga", "Ga", "Ga", "Ga", "Ga", "Ga", "Gd", "Gd", "As", "As", "As", "As", "As", "As", "Gd", "Gd", "Gd", "Gd", "Gd", "Gd", "Si", "Si", "Si", "Si", "Si", "Si", "Si", "Si", "Si", "Si", "Gd", "Gd", "Gd", "Gd", "Gd", "Gd", "Si", "Si", "Si", "Si", "Si", "Si", "Si", "Si", "Si", "Si", "Gd", "Gd", "Gd", "Gd", "Gd", "Gd", "Si", "Si", "Si", "Si", "Si", "Si", "Si", "Si", "Si", "Si", "Gd", "Gd", "Gd", "Gd", "Gd", "Gd"], "cartesian_positions_angstrom": [[-11.889, 7.862, -18.146], [0.01, 3.931, -16.016], [-7.921, 3.931, -15.933], [-3.836, 7.862, -15.938], [-4.24, 3.931, -15.896], [-7.833, 7.862, -15.885], [-2.038, 3.93, -14.958], [-10.103, 7.862, -14.946], [-7.933, 1.962, -13.756], [-3.934, 1.957, -13.764], [-3.934, 5.904, -13.764], [-7.933, 5.9, -13.757], [-11.822, 5.831, -13.732], [-11.822, 2.03, -13.732], [-5.899, 7.862, -12.714], [-5.939, 3.931, -12.722], [-1.975, 7.862, -12.699], [-9.822, 3.931, -12.663], [-2.007, 3.931, -12.58], [-9.824, 7.862, -12.62], [-3.941, 7.861, -11.205], [-7.858, 3.931, -11.189], [-7.746, 7.861, -11.184], [-4.075, 3.93, -11.191], [-11.716, 3.931, -11.144], [-0.102, 7.861, -11.202], [-7.859, 1.965, -9.745], [-3.941, 5.898, -9.755], [-7.859, 5.896, -9.745], [-3.941, 1.963, -9.755], [-11.788, 5.91, -9.735], [-11.788, 1.952, -9.735], [-5.896, 1.962, -8.298], [-9.821, 1.954, -8.296], [-1.974, 1.971, -8.306], [-9.821, 5.907, -8.296], [-1.974, 5.891, -8.306], [-5.896, 5.899, -8.298], [-9.821, 7.861, -6.947], [-9.825, 3.931, -6.964], [-5.898, 7.862, -6.954], [-5.895, 3.931, -6.958], [-1.969, 7.862, -6.965], [-1.968, 3.931, -6.959], [-7.861, 7.862, -5.61], [-7.861, 3.931, -5.61], [-3.93, 7.862, -5.61], [-3.93, 3.931, -5.61], [0.0, 0.0, -5.61], [0.0, 3.931, -5.61], [-7.861, 1.965, -4.171], [-7.861, 5.896, -4.171], [-3.93, 1.965, -4.171], [-3.93, 5.896, -4.171], [-11.791, 1.965, -4.171], [-11.791, 5.896, -4.171], [-9.826, 1.965, -2.731], [-9.826, 5.896, -2.731], [-5.896, 1.965, -2.731], [-5.896, 5.896, -2.731], [-1.965, 1.965, -2.731], [-1.965, 5.896, -2.731], [-9.826, 7.862, -1.39], [-9.826, 3.931, -1.39], [-5.896, 7.862, -1.39], [-5.896, 3.931, -1.39], [-1.965, 7.862, -1.39], [-1.965, 3.931, -1.39], [-7.861, 7.862, -0.048], [-7.861, 3.931, -0.048], [-3.93, 7.862, -0.048], [-3.93, 3.931, -0.048], [0.0, 0.0, -0.048], [0.0, 3.931, -0.048], [-7.861, 1.965, 1.39], [-7.861, 5.896, 1.39], [-3.93, 1.965, 1.39], [-3.93, 5.896, 1.39], [-11.791, 1.965, 1.39], [-11.791, 5.896, 1.39], [-9.826, 1.965, 2.83], [-9.826, 5.896, 2.83], [-5.896, 1.965, 2.83], [-5.896, 5.896, 2.83], [-1.965, 1.965, 2.83], [-1.965, 5.896, 2.83], [-9.826, 7.862, 4.172], [-9.826, 3.931, 4.172], [-5.896, 7.862, 4.172], [-5.896, 3.931, 4.172], [-1.965, 7.862, 4.172], [-1.965, 3.931, 4.172], [-7.861, 7.862, 5.513], [-7.861, 3.931, 5.513], [-3.93, 7.862, 5.513], [-3.93, 3.931, 5.513], [0.0, 0.0, 5.513], [0.0, 3.931, 5.513], [-7.797, 1.959, 6.93], [-7.94, 5.899, 6.93], [-3.947, 1.956, 6.956], [-3.995, 5.902, 6.97], [-11.716, 1.958, 6.963], [-11.762, 5.899, 6.949], [-1.943, 1.946, 8.307], [-1.964, 5.904, 8.308], [-6.019, 5.902, 8.385], [-9.71, 1.934, 8.405], [-5.881, 1.948, 8.456], [-9.849, 5.902, 8.476], [-6.003, 3.945, 9.724], [-9.716, 3.897, 9.731], [-1.948, 3.923, 9.687], [-6.029, -0.026, 9.77], [-1.916, -0.006, 9.748], [-9.707, 7.869, 9.818], [-4.122, 7.204, 10.933], [-4.126, 4.563, 10.944], [-11.595, 3.313, 10.956], [-11.546, 0.697, 11.081], [-7.855, 3.919, 11.273], [-7.851, 7.85, 11.418], [-2.318, 1.992, 11.871], [-1.677, 5.876, 11.905], [-7.851, 5.815, 12.749], [-7.869, 2.022, 12.747], [-3.834, 7.8, 13.363], [-3.828, 3.992, 13.406], [-0.134, 3.881, 13.353], [-0.139, 7.906, 13.505], [-9.982, 5.946, 14.775], [-9.98, 1.941, 14.811], [-5.756, 1.917, 14.816], [-5.761, 5.943, 14.835], [-1.978, 1.983, 15.122], [-2.009, 5.889, 15.13], [-7.883, 7.866, 15.886], [-3.956, 3.915, 16.165], [-3.92, 7.879, 16.192], [-0.021, 3.948, 16.108], [-9.676, 3.945, 17.056], [-10.002, 7.862, 17.055], [-6.062, 3.926, 17.13], [-1.838, 7.87, 17.286], [-5.957, 7.867, 17.244], [-1.985, 3.934, 17.391], [-3.97, 5.903, 18.37], [-3.966, 1.963, 18.39], [-0.01, 5.869, 18.438], [-0.004, 2.002, 18.433], [-7.892, 5.928, 18.346], [-7.898, 1.941, 18.345], [-9.848, 7.864, 19.433], [-9.818, 3.935, 19.459], [-5.766, 7.863, 19.626], [-5.784, 3.931, 19.56], [-2.152, 7.864, 19.65], [-2.205, 3.934, 19.732], [-0.048, 7.863, 20.672], [-0.042, 3.932, 20.703], [-7.863, 7.863, 20.659], [-7.832, 3.932, 20.678], [-9.828, 5.916, 21.831], [-9.827, 1.947, 21.833], [-5.942, 5.894, 21.886], [-5.944, 1.968, 21.888], [-1.941, 5.901, 21.91], [-1.941, 1.962, 21.91], [-3.93, 7.862, 22.886], [-3.941, 3.931, 22.844], [-11.79, 7.862, 23.015], [-11.683, 3.932, 23.068], [-7.865, 7.861, 23.024], [-7.96, 3.931, 23.066], [-5.867, 7.861, 24.234], [-5.867, 3.93, 24.218], [-1.984, 7.86, 24.232], [-1.997, 3.931, 24.216], [-3.926, 5.909, 25.278], [-3.925, 1.952, 25.277], [0.008, 5.848, 25.282], [0.007, 2.013, 25.281], [-7.835, 5.892, 25.319], [-7.835, 1.969, 25.319]]}}, {"contact_face": "(11-20)", "contact_strains_percent": [1.6, -6.0], "area_angstrom2": 92.7, "formula": "As29Ga54Gd30P30Si38", "electron_barrier_eV": 0.55, "hole_barrier_eV": 1.26, "interface_energy_J_per_m2": -0.26, "rough_electron_barriers_at_the_semiconductors_upper_and_lower_faces_from_the_field_in_its_middle_eV": [0.82, 0.28], "k_mesh": [4, 2, 1], "largest_force_eV_per_angstrom": 0.086, "relaxation_settled": true, "thickest_mixed_layer_angstrom": 0.0, "contact_atoms": 68, "contact_atoms_over_3.6_angstrom_from_the_semiconductors": 50, "structure_from_the_learned_potential": {"lattice_angstrom": [[7.861, 0.0, 0.0], [0.0, 11.792, 0.0], [1.964, -5.876, 41.202]], "species": ["Si", "Si", "Si", "Si", "Si", "Si", "Si", "Si", "Si", "Gd", "Gd", "Gd", "Gd", "Gd", "Gd", "P", "P", "P", "P", "P", "P", "Ga", "Ga", "Ga", "Ga", "Ga", "Ga", "As", "As", "As", "As", "As", "As", "Ga", "Ga", "Ga", "Ga", "Ga", "Ga", "P", "P", "P", "P", "P", "P", "Ga", "Ga", "Ga", "Ga", "Ga", "Ga", "As", "As", "As", "As", "As", "As", "Ga", "Ga", "Ga", "Ga", "Ga", "Ga", "P", "P", "P", "P", "P", "P", "Ga", "Ga", "Ga", "Ga", "Ga", "Ga", "As", "As", "As", "As", "As", "As", "Ga", "Ga", "Ga", "Ga", "Ga", "Ga", "P", "P", "P", "P", "P", "P", "Ga", "Ga", "Ga", "Ga", "Ga", "Ga", "As", "As", "As", "As", "As", "As", "Ga", "Ga", "Ga", "Ga", "Ga", "Ga", "P", "P", "P", "P", "P", "P", "Ga", "Ga", "Ga", "Ga", "Ga", "Ga", "As", "As", "As", "As", "As", "Gd", "Gd", "Gd", "Gd", "Gd", "Gd", "Si", "Si", "Si", "Si", "Si", "Si", "Si", "Si", "Si", "Gd", "Gd", "Gd", "Gd", "Gd", "Gd", "Si", "Si", "Si", "Si", "Si", "Si", "Si", "Si", "Si", "Si", "Gd", "Gd", "Gd", "Gd", "Gd", "Gd", "Si", "Si", "Si", "Si", "Si", "Si", "Si", "Si", "Si", "Si", "Gd", "Gd", "Gd", "Gd", "Gd", "Gd"], "cartesian_positions_angstrom": [[1.965, 1.99, -18.002], [5.896, 1.963, -16.108], [5.895, 9.814, -16.027], [1.965, 9.633, -15.921], [1.964, 6.056, -15.941], [5.894, 6.113, -15.943], [1.962, 3.785, -15.078], [1.963, 0.099, -15.0], [5.89, 3.964, -14.977], [7.819, 9.828, -13.828], [3.97, 9.827, -13.829], [3.966, 1.982, -13.85], [7.823, 1.982, -13.85], [3.911, 5.88, -13.794], [0.016, 5.882, -13.793], [1.966, 7.88, -12.788], [5.895, 7.848, -12.761], [5.895, 11.802, -12.762], [1.968, 3.914, -12.664], [1.967, 11.782, -12.661], [5.9, 3.942, -12.603], [3.922, 7.868, -11.236], [0.008, 7.867, -11.236], [7.758, 11.781, -11.194], [4.035, 11.782, -11.194], [3.921, 3.93, -11.129], [0.019, 3.931, -11.129], [-0.002, 9.814, -9.776], [3.931, 9.814, -9.776], [0.001, 1.941, -9.75], [3.928, 1.942, -9.75], [3.924, 5.926, -9.761], [0.006, 5.926, -9.761], [1.965, 9.829, -8.314], [5.895, 9.82, -8.306], [5.895, 5.902, -8.302], [1.965, 5.904, -8.29], [1.964, 1.952, -8.283], [5.895, 1.962, -8.282], [5.895, -0.01, -6.977], [5.895, 3.934, -6.98], [5.895, 7.861, -6.976], [1.965, 11.78, -6.973], [1.965, 3.929, -6.98], [1.965, 7.868, -6.977], [0.0, 0.0, -5.61], [0.0, 3.931, -5.61], [0.0, 7.862, -5.61], [3.93, 11.792, -5.61], [3.93, 3.931, -5.61], [3.93, 7.862, -5.61], [0.0, 1.965, -4.171], [0.0, 5.896, -4.171], [0.0, 9.827, -4.171], [3.93, 1.965, -4.171], [3.93, 5.896, -4.171], [3.93, 9.827, -4.171], [5.896, 1.965, -2.731], [5.896, 5.896, -2.731], [5.896, 9.827, -2.731], [1.965, 1.965, -2.731], [1.965, 5.896, -2.731], [1.965, 9.827, -2.731], [5.896, 0.0, -1.39], [5.896, 3.931, -1.39], [5.896, 7.862, -1.39], [1.965, 11.792, -1.39], [1.965, 3.931, -1.39], [1.965, 7.862, -1.39], [0.0, 0.0, -0.048], [0.0, 3.931, -0.048], [0.0, 7.862, -0.048], [3.93, 11.792, -0.048], [3.93, 3.931, -0.048], [3.93, 7.862, -0.048], [0.0, 1.965, 1.39], [0.0, 5.896, 1.39], [0.0, 9.827, 1.39], [3.93, 1.965, 1.39], [3.93, 5.896, 1.39], [3.93, 9.827, 1.39], [5.896, 1.965, 2.83], [5.896, 5.896, 2.83], [5.896, 9.827, 2.83], [1.965, 1.965, 2.83], [1.965, 5.896, 2.83], [1.965, 9.827, 2.83], [5.896, 0.0, 4.172], [5.896, 3.931, 4.172], [5.896, 7.862, 4.172], [1.965, 11.792, 4.172], [1.965, 3.931, 4.172], [1.965, 7.862, 4.172], [0.0, 0.0, 5.513], [0.0, 3.931, 5.513], [0.0, 7.862, 5.513], [3.93, 11.792, 5.513], [3.93, 3.931, 5.513], [3.93, 7.862, 5.513], [-0.0, 1.959, 6.953], [-0.001, 5.898, 6.957], [-0.001, 9.832, 6.956], [3.93, 1.957, 6.988], [3.93, 5.901, 6.958], [3.929, 9.827, 6.958], [1.965, 5.916, 8.376], [5.894, 5.917, 8.378], [1.94, 1.917, 8.402], [1.964, 9.845, 8.381], [5.921, 1.918, 8.402], [5.895, 9.846, 8.381], [1.943, 3.929, 9.711], [5.917, 3.93, 9.712], [1.896, 7.872, 9.738], [5.959, 7.875, 9.739], [1.891, 11.771, 9.797], [5.968, 11.771, 9.796], [3.927, 8.012, 10.914], [3.93, 3.824, 10.976], [3.93, -0.001, 10.987], [0.001, 4.134, 11.039], [7.858, 8.19, 11.241], [-0.002, 11.192, 11.332], [3.928, 5.915, 12.432], [7.858, 1.989, 12.551], [3.928, 9.834, 12.654], [3.928, 1.993, 12.661], [7.858, 5.848, 12.796], [1.927, 7.849, 13.699], [5.925, 7.847, 13.701], [1.966, 0.045, 13.762], [5.886, 0.045, 13.766], [5.87, 3.972, 13.806], [1.983, 3.972, 13.81], [7.857, 9.833, 14.751], [7.858, 2.054, 14.94], [3.926, 5.971, 14.947], [3.927, 8.169, 15.812], [7.858, 7.702, 15.906], [3.928, -0.0, 15.972], [3.928, 3.881, 16.012], [7.856, 4.172, 15.999], [7.858, 0.008, 16.072], [1.982, 2.005, 17.106], [5.874, 2.002, 17.105], [1.997, 5.911, 17.179], [5.858, 5.911, 17.179], [1.947, 9.883, 17.145], [5.908, 9.884, 17.145], [3.927, 7.895, 18.193], [7.858, 7.903, 18.262], [3.928, 0.208, 18.334], [7.857, 0.33, 18.432], [3.928, 3.742, 18.424], [7.858, 3.718, 18.387], [3.928, 9.891, 19.41], [7.858, 9.939, 19.426], [3.928, 5.893, 19.419], [7.857, 5.87, 19.436], [1.978, 7.905, 20.559], [5.878, 7.906, 20.56], [1.97, 11.805, 20.598], [5.885, 11.806, 20.598], [1.962, 4.012, 20.612], [5.894, 4.012, 20.613], [3.927, 2.021, 21.514], [7.857, 2.005, 21.475], [3.928, 5.989, 21.771], [7.858, 6.104, 21.804], [3.928, 9.826, 21.755], [7.86, 9.708, 21.796], [3.928, 3.95, 22.928], [7.858, 3.951, 22.852], [3.927, 0.085, 22.902], [7.858, 0.06, 22.858], [1.94, 2.015, 23.963], [5.917, 2.014, 23.962], [1.935, 5.901, 24.039], [5.92, 5.902, 24.039], [1.93, 9.914, 24.009], [5.927, 9.914, 24.006]]}, "structure_relaxed_in_r2scan": {"lattice_angstrom": [[7.861, 0.0, 0.0], [0.0, 11.792, 0.0], [1.96, -5.821, 41.215]], "species": ["Si", "Si", "Si", "Si", "Si", "Si", "Si", "Si", "Si", "Gd", "Gd", "Gd", "Gd", "Gd", "Gd", "P", "P", "P", "P", "P", "P", "Ga", "Ga", "Ga", "Ga", "Ga", "Ga", "As", "As", "As", "As", "As", "As", "Ga", "Ga", "Ga", "Ga", "Ga", "Ga", "P", "P", "P", "P", "P", "P", "Ga", "Ga", "Ga", "Ga", "Ga", "Ga", "As", "As", "As", "As", "As", "As", "Ga", "Ga", "Ga", "Ga", "Ga", "Ga", "P", "P", "P", "P", "P", "P", "Ga", "Ga", "Ga", "Ga", "Ga", "Ga", "As", "As", "As", "As", "As", "As", "Ga", "Ga", "Ga", "Ga", "Ga", "Ga", "P", "P", "P", "P", "P", "P", "Ga", "Ga", "Ga", "Ga", "Ga", "Ga", "As", "As", "As", "As", "As", "As", "Ga", "Ga", "Ga", "Ga", "Ga", "Ga", "P", "P", "P", "P", "P", "P", "Ga", "Ga", "Ga", "Ga", "Ga", "Ga", "As", "As", "As", "As", "As", "Gd", "Gd", "Gd", "Gd", "Gd", "Gd", "Si", "Si", "Si", "Si", "Si", "Si", "Si", "Si", "Si", "Gd", "Gd", "Gd", "Gd", "Gd", "Gd", "Si", "Si", "Si", "Si", "Si", "Si", "Si", "Si", "Si", "Si", "Gd", "Gd", "Gd", "Gd", "Gd", "Gd", "Si", "Si", "Si", "Si", "Si", "Si", "Si", "Si", "Si", "Si", "Gd", "Gd", "Gd", "Gd", "Gd", "Gd"], "cartesian_positions_angstrom": [[1.967, 2.004, -17.996], [5.898, 1.906, -15.999], [5.898, 9.8, -15.979], [1.967, 9.7, -15.927], [1.967, 5.78, -15.955], [5.898, 6.159, -15.886], [1.967, 3.188, -15.45], [1.967, 0.183, -15.014], [5.896, 3.945, -14.946], [7.84, 9.844, -13.804], [3.955, 9.844, -13.804], [3.984, 1.984, -13.746], [7.811, 1.985, -13.746], [3.895, 5.874, -13.784], [0.039, 5.874, -13.784], [1.967, 7.896, -12.661], [5.897, 7.866, -12.665], [5.897, 11.769, -12.651], [1.966, 3.938, -12.701], [1.967, 11.773, -12.689], [5.897, 3.979, -12.652], [3.936, 7.876, -11.195], [-0.004, 7.876, -11.195], [7.781, 11.766, -11.179], [4.013, 11.766, -11.179], [3.831, 3.96, -11.18], [0.102, 3.96, -11.18], [0.003, 9.823, -9.73], [3.929, 9.823, -9.73], [0.005, 1.968, -9.773], [3.927, 1.967, -9.773], [3.926, 5.916, -9.741], [0.006, 5.916, -9.74], [1.966, 9.836, -8.29], [5.896, 9.83, -8.29], [5.896, 5.894, -8.303], [1.966, 5.907, -8.293], [1.966, 1.963, -8.311], [5.896, 1.978, -8.318], [5.896, 0.012, -6.965], [5.896, 3.932, -6.961], [5.896, 7.86, -6.956], [1.965, 11.8, -6.955], [1.965, 3.929, -6.965], [1.965, 7.87, -6.951], [0.0, 0.0, -5.61], [0.0, 3.931, -5.61], [0.0, 7.862, -5.61], [3.93, 11.792, -5.61], [3.93, 3.931, -5.61], [3.93, 7.862, -5.61], [0.0, 1.965, -4.171], [0.0, 5.896, -4.171], [0.0, 9.827, -4.171], [3.93, 1.965, -4.171], [3.93, 5.896, -4.171], [3.93, 9.827, -4.171], [5.896, 1.965, -2.731], [5.896, 5.896, -2.731], [5.896, 9.827, -2.731], [1.965, 1.965, -2.731], [1.965, 5.896, -2.731], [1.965, 9.827, -2.731], [5.896, 0.0, -1.39], [5.896, 3.931, -1.39], [5.896, 7.862, -1.39], [1.965, 11.792, -1.39], [1.965, 3.931, -1.39], [1.965, 7.862, -1.39], [0.0, 0.0, -0.048], [0.0, 3.931, -0.048], [0.0, 7.862, -0.048], [3.93, 11.792, -0.048], [3.93, 3.931, -0.048], [3.93, 7.862, -0.048], [0.0, 1.965, 1.39], [0.0, 5.896, 1.39], [0.0, 9.827, 1.39], [3.93, 1.965, 1.39], [3.93, 5.896, 1.39], [3.93, 9.827, 1.39], [5.896, 1.965, 2.83], [5.896, 5.896, 2.83], [5.896, 9.827, 2.83], [1.965, 1.965, 2.83], [1.965, 5.896, 2.83], [1.965, 9.827, 2.83], [5.896, 0.0, 4.172], [5.896, 3.931, 4.172], [5.896, 7.862, 4.172], [1.965, 11.792, 4.172], [1.965, 3.931, 4.172], [1.965, 7.862, 4.172], [0.0, 0.0, 5.513], [0.0, 3.931, 5.513], [0.0, 7.862, 5.513], [3.93, 11.792, 5.513], [3.93, 3.931, 5.513], [3.93, 7.862, 5.513], [-0.001, 1.952, 6.944], [-0.001, 5.896, 6.943], [-0.001, 9.829, 6.952], [3.93, 1.946, 6.998], [3.93, 5.892, 6.933], [3.93, 9.827, 6.942], [1.971, 5.895, 8.372], [5.888, 5.895, 8.372], [1.924, 1.874, 8.431], [1.975, 9.836, 8.394], [5.935, 1.874, 8.432], [5.883, 9.836, 8.394], [1.938, 3.912, 9.686], [5.919, 3.912, 9.686], [1.93, 7.85, 9.708], [5.928, 7.85, 9.708], [1.869, 11.725, 9.833], [5.989, 11.725, 9.833], [3.928, 8.018, 10.947], [3.929, 3.825, 10.956], [3.929, 0.005, 10.988], [-0.002, 4.118, 11.039], [7.859, 8.195, 11.124], [-0.002, 10.953, 11.394], [3.928, 5.898, 12.407], [7.858, 2.03, 12.528], [3.928, 9.858, 12.614], [3.928, 2.019, 12.607], [7.858, 5.98, 12.62], [1.957, 7.884, 13.73], [5.898, 7.884, 13.73], [1.932, 0.113, 13.722], [5.924, 0.113, 13.722], [5.896, 4.02, 13.744], [1.959, 4.02, 13.744], [7.858, 9.848, 14.717], [7.858, 2.109, 14.932], [3.928, 6.001, 14.914], [3.928, 8.147, 15.895], [7.858, 7.74, 15.898], [3.927, 0.03, 15.952], [3.928, 3.876, 15.942], [7.858, 4.257, 15.956], [7.858, 0.023, 16.007], [1.962, 2.04, 17.067], [5.893, 2.04, 17.066], [2.015, 5.952, 17.174], [5.84, 5.952, 17.174], [1.945, 9.913, 17.147], [5.91, 9.914, 17.147], [3.928, 7.95, 18.258], [7.858, 7.922, 18.246], [3.928, 0.251, 18.305], [7.858, 0.295, 18.366], [3.928, 3.808, 18.349], [7.858, 3.788, 18.342], [3.928, 9.951, 19.406], [7.858, 9.955, 19.41], [3.927, 5.907, 19.41], [7.858, 5.899, 19.427], [1.983, 7.934, 20.589], [5.871, 7.934, 20.589], [1.967, 11.85, 20.597], [5.888, 11.85, 20.598], [1.966, 4.028, 20.616], [5.888, 4.028, 20.616], [3.927, 2.041, 21.617], [7.858, 2.043, 21.552], [3.927, 6.009, 21.767], [7.858, 6.067, 21.783], [3.927, 9.881, 21.751], [7.858, 9.814, 21.74], [3.927, 3.998, 22.945], [7.858, 3.985, 22.925], [3.927, 0.097, 22.935], [7.858, 0.123, 22.926], [1.974, 2.045, 23.999], [5.881, 2.045, 23.999], [1.942, 5.973, 24.032], [5.912, 5.973, 24.032], [1.884, 9.92, 23.985], [5.971, 9.921, 23.984]]}}, {"contact_face": "(11-21)", "contact_strains_percent": [3.7, -4.2], "area_angstrom2": 61.8, "formula": "As20Ga36Gd22P20Si25", "electron_barrier_eV": 0.6, "hole_barrier_eV": 1.2, "interface_energy_J_per_m2": 0.04, "k_mesh": [4, 4, 1], "largest_force_eV_per_angstrom": 0.1, "relaxation_settled": true, "thickest_mixed_layer_angstrom": 3.2, "contact_atoms": 47, "contact_atoms_over_3.6_angstrom_from_the_semiconductors": 27, "structure_from_the_learned_potential": {"lattice_angstrom": [[7.861, 0.0, 0.0], [0.0, 7.861, 0.0], [-0.836, 3.817, 42.644]], "species": ["Si", "Si", "Gd", "Gd", "Gd", "Si", "Si", "Si", "Si", "P", "Gd", "P", "Gd", "Gd", "Gd", "P", "P", "Ga", "Ga", "Gd", "Ga", "Ga", "As", "As", "As", "As", "Ga", "Ga", "Ga", "Ga", "P", "P", "P", "P", "Ga", "Ga", "Ga", "Ga", "As", "As", "As", "As", "Ga", "Ga", "Ga", "Ga", "P", "P", "P", "P", "Ga", "Ga", "Ga", "Ga", "As", "As", "As", "As", "Ga", "Ga", "Ga", "Ga", "P", "P", "P", "P", "Ga", "Ga", "Ga", "Ga", "As", "As", "As", "As", "Ga", "Ga", "Ga", "Ga", "P", "P", "P", "P", "Ga", "Ga", "Ga", "Ga", "As", "As", "As", "As", "Gd", "Gd", "Gd", "Gd", "Si", "Gd", "Si", "Si", "Si", "Si", "Gd", "Si", "Gd", "Gd", "Si", "Si", "Si", "Si", "Si", "Gd", "Gd", "Gd", "Si", "Si", "Si", "Si", "Si", "Gd", "Gd", "Gd", "Si", "Si", "Si"], "cartesian_positions_angstrom": [[3.19, 7.8, -17.481], [5.226, 5.669, -17.303], [7.736, 7.566, -17.106], [5.209, 2.41, -17.022], [2.348, 4.937, -16.774], [2.344, 1.941, -16.465], [7.233, 4.67, -16.388], [2.228, 7.673, -15.267], [5.78, 0.13, -14.997], [5.914, 4.061, -14.525], [0.138, 2.137, -14.395], [1.997, 4.245, -13.984], [3.875, 2.156, -13.881], [0.027, 6.161, -13.807], [4.055, 6.032, -13.567], [5.958, 0.269, -12.638], [1.87, 0.413, -12.518], [6.732, 3.636, -12.113], [4.49, 3.8, -11.316], [1.641, 3.617, -11.298], [3.888, 0.157, -11.129], [0.039, 0.177, -10.984], [7.902, 5.789, -9.998], [3.914, 5.848, -9.935], [7.779, 2.128, -9.609], [3.899, 2.044, -9.63], [5.949, 5.855, -8.45], [1.908, 5.908, -8.383], [1.876, 1.941, -8.184], [5.869, 1.979, -8.17], [5.895, -0.063, -6.998], [5.885, 3.979, -6.956], [1.975, 7.812, -6.961], [1.966, 3.965, -6.963], [0.0, 0.0, -5.61], [7.861, 3.931, -5.61], [3.93, 7.862, -5.61], [3.93, 3.931, -5.61], [0.0, 1.965, -4.171], [0.0, 5.896, -4.171], [3.93, 1.965, -4.171], [3.93, 5.896, -4.171], [5.896, 1.965, -2.731], [5.896, 5.896, -2.731], [1.965, 1.965, -2.731], [1.965, 5.896, -2.731], [5.896, 0.0, -1.39], [5.896, 3.931, -1.39], [1.965, 7.862, -1.39], [1.965, 3.931, -1.39], [0.0, 0.0, -0.048], [7.861, 3.931, -0.048], [3.93, 7.862, -0.048], [3.93, 3.931, -0.048], [0.0, 1.965, 1.39], [0.0, 5.896, 1.39], [3.93, 1.965, 1.39], [3.93, 5.896, 1.39], [5.896, 1.965, 2.83], [5.896, 5.896, 2.83], [1.965, 1.965, 2.83], [1.965, 5.896, 2.83], [5.896, 0.0, 4.172], [5.896, 3.931, 4.172], [1.965, 7.862, 4.172], [1.965, 3.931, 4.172], [0.0, 0.0, 5.513], [7.861, 3.931, 5.513], [3.93, 7.862, 5.513], [3.93, 3.931, 5.513], [0.005, 1.97, 6.973], [0.016, 5.891, 6.964], [3.92, 1.972, 6.971], [3.916, 5.887, 6.95], [5.888, 5.846, 8.341], [5.891, 2.006, 8.383], [1.976, 5.911, 8.411], [1.962, 1.957, 8.418], [5.858, 7.83, 9.623], [1.997, 3.94, 9.77], [5.905, 3.951, 9.785], [1.97, 7.862, 9.793], [7.73, -0.006, 10.987], [4.042, 7.789, 11.08], [0.077, 3.943, 11.099], [3.909, 3.992, 11.148], [7.788, 1.878, 12.54], [4.059, 1.956, 12.671], [3.908, 5.93, 12.744], [7.831, 5.992, 12.751], [1.95, 0.166, 13.334], [6.058, 3.909, 13.498], [5.956, 7.744, 14.34], [3.36, 2.566, 15.39], [0.382, 2.411, 15.346], [1.182, 5.244, 15.353], [4.671, 5.197, 15.582], [3.316, 7.378, 15.777], [6.575, 5.958, 16.909], [1.492, 3.164, 17.471], [0.935, 0.256, 17.556], [3.842, 1.025, 17.647], [6.274, 2.949, 17.663], [3.504, 5.634, 18.096], [5.867, 7.806, 18.255], [0.539, 5.155, 18.264], [4.078, 3.325, 19.714], [7.26, 0.663, 20.111], [1.407, 6.496, 20.161], [6.374, 5.662, 20.334], [3.936, 0.425, 20.517], [1.168, 3.15, 20.423], [3.395, 5.32, 20.95], [6.089, 2.655, 20.799], [1.598, 0.837, 22.227], [4.792, 6.164, 22.762], [6.907, 3.986, 22.655], [4.014, 3.231, 22.889], [1.444, 5.88, 23.105], [6.606, 0.735, 23.102], [0.991, 2.818, 23.429], [3.572, 0.275, 23.494], [7.27, 6.506, 25.183]]}, "structure_relaxed_in_r2scan": {"lattice_angstrom": [[7.861, 0.0, 0.0], [0.0, 7.861, 0.0], [-0.73, 3.865, 42.808]], "species": ["Si", "Si", "Gd", "Gd", "Gd", "Si", "Si", "Si", "Si", "P", "Gd", "P", "Gd", "Gd", "Gd", "P", "P", "Ga", "Ga", "Gd", "Ga", "Ga", "As", "As", "As", "As", "Ga", "Ga", "Ga", "Ga", "P", "P", "P", "P", "Ga", "Ga", "Ga", "Ga", "As", "As", "As", "As", "Ga", "Ga", "Ga", "Ga", "P", "P", "P", "P", "Ga", "Ga", "Ga", "Ga", "As", "As", "As", "As", "Ga", "Ga", "Ga", "Ga", "P", "P", "P", "P", "Ga", "Ga", "Ga", "Ga", "As", "As", "As", "As", "Ga", "Ga", "Ga", "Ga", "P", "P", "P", "P", "Ga", "Ga", "Ga", "Ga", "As", "As", "As", "As", "Gd", "Gd", "Gd", "Gd", "Si", "Gd", "Si", "Si", "Si", "Si", "Gd", "Si", "Gd", "Gd", "Si", "Si", "Si", "Si", "Si", "Gd", "Gd", "Gd", "Si", "Si", "Si", "Si", "Si", "Gd", "Gd", "Gd", "Si", "Si", "Si"], "cartesian_positions_angstrom": [[3.041, 7.835, -17.586], [5.238, 5.562, -17.435], [7.699, 7.587, -17.18], [5.173, 2.462, -17.115], [2.34, 4.944, -16.848], [2.315, 1.969, -16.499], [7.217, 4.688, -16.392], [2.196, 7.675, -15.332], [5.757, 0.127, -14.979], [5.898, 4.109, -14.514], [0.115, 2.155, -14.44], [1.976, 4.261, -14.017], [3.852, 2.189, -13.931], [-0.006, 6.191, -13.853], [3.985, 6.089, -13.584], [5.978, 0.428, -12.638], [1.872, 0.459, -12.499], [6.723, 3.498, -12.104], [4.475, 3.791, -11.336], [1.643, 3.56, -11.336], [3.915, 0.214, -11.128], [0.037, 0.149, -10.982], [7.893, 5.761, -9.989], [3.927, 5.867, -9.95], [7.767, 2.096, -9.594], [3.921, 2.072, -9.594], [5.943, 5.872, -8.461], [1.921, 5.91, -8.41], [1.88, 1.945, -8.194], [5.873, 1.958, -8.143], [5.9, -0.072, -6.964], [5.888, 3.985, -6.95], [1.977, 7.814, -6.949], [1.968, 3.971, -6.957], [0.0, 0.0, -5.61], [7.861, 3.931, -5.61], [3.93, 7.862, -5.61], [3.93, 3.931, -5.61], [0.0, 1.965, -4.171], [0.0, 5.896, -4.171], [3.93, 1.965, -4.171], [3.93, 5.896, -4.171], [5.896, 1.965, -2.731], [5.896, 5.896, -2.731], [1.965, 1.965, -2.731], [1.965, 5.896, -2.731], [5.896, 0.0, -1.39], [5.896, 3.931, -1.39], [1.965, 7.862, -1.39], [1.965, 3.931, -1.39], [0.0, 0.0, -0.048], [7.861, 3.931, -0.048], [3.93, 7.862, -0.048], [3.93, 3.931, -0.048], [0.0, 1.965, 1.39], [0.0, 5.896, 1.39], [3.93, 1.965, 1.39], [3.93, 5.896, 1.39], [5.896, 1.965, 2.83], [5.896, 5.896, 2.83], [1.965, 1.965, 2.83], [1.965, 5.896, 2.83], [5.896, 0.0, 4.172], [5.896, 3.931, 4.172], [1.965, 7.862, 4.172], [1.965, 3.931, 4.172], [0.0, 0.0, 5.513], [7.861, 3.931, 5.513], [3.93, 7.862, 5.513], [3.93, 3.931, 5.513], [-0.004, 1.97, 6.955], [0.006, 5.892, 6.95], [3.924, 1.97, 6.957], [3.917, 5.886, 6.933], [5.88, 5.837, 8.351], [5.89, 1.999, 8.397], [1.973, 5.924, 8.394], [1.957, 1.939, 8.4], [5.854, 7.822, 9.613], [1.987, 3.937, 9.709], [5.901, 3.944, 9.785], [1.97, 7.859, 9.766], [7.734, -0.032, 10.964], [4.031, 7.791, 11.074], [0.104, 3.932, 11.078], [3.86, 4.015, 11.113], [7.747, 1.865, 12.47], [4.014, 1.954, 12.609], [3.895, 5.93, 12.703], [7.848, 5.988, 12.677], [1.919, 0.18, 13.375], [6.004, 3.931, 13.344], [5.996, 7.755, 14.598], [3.352, 2.611, 15.374], [0.319, 2.35, 15.36], [1.014, 5.25, 15.397], [4.862, 5.167, 15.632], [3.286, 7.313, 15.749], [6.58, 5.95, 17.124], [1.484, 3.166, 17.463], [0.944, 0.237, 17.593], [3.906, 0.93, 17.545], [6.293, 2.919, 17.773], [3.513, 5.613, 18.096], [5.887, 7.812, 18.335], [0.579, 5.132, 18.317], [4.131, 3.394, 19.806], [7.259, 0.693, 20.155], [1.424, 6.476, 20.187], [6.364, 5.651, 20.374], [3.952, 0.444, 20.541], [1.184, 3.19, 20.488], [3.383, 5.332, 20.993], [6.093, 2.644, 20.878], [1.652, 0.896, 22.275], [4.713, 6.228, 22.782], [6.96, 3.926, 22.703], [4.022, 3.249, 22.962], [1.473, 5.915, 23.169], [6.635, 0.759, 23.179], [1.007, 2.818, 23.528], [3.573, 0.292, 23.574], [7.362, 6.586, 25.355]]}}], "notes_on_the_results": {"notes": ["in cells 1, 2 and 3 the two interfaces together are rich in the semiconductor's anions, as the search could choose among a face's endings and add atoms; a real contact with fewer to draw on could have another barrier", "in 2 of its 3 cells the two crystals have mixed, so the interface isn't abrupt: the barrier there is that of the mixed layer found, and not of the contact's own crystal and face, and the interface energy includes the heat of that reaction, as far as this thin cell and short search let it go", "the search could add or remove atoms at the chemical potentials given, as if from a reservoir, and the interface energy includes what that gained; had the two crystals been their only source, with pure elements left over or the alloy's proportions shifted, the same cells would give 0.78 J/m², or less if those elements reacted in turn", "along (001) this ordered alloy is a stack of pure planes, and the search tried only three of each face's four endings, so which parent compound's layer meets the contact, and a surplus of up to a plane, may come from that limit or from only a slight preference"]}, "run_times": ["structure search with the learned potential PET-MAD, 3 runs (123 to 184 atoms): 429 to 702 s each on 16 vCPUs (Intel Xeon).", "r²SCAN relaxation in our DFT code, 3 runs (123 to 184 atoms): 548 to 4,815 s each on 16 vCPUs (AMD EPYC, Intel Xeon).", "r²SCAN single point in our DFT code (184 atoms): 225 s on 60 vCPUs (AMD EPYC).", "r²SCAN single point in our DFT code, 2 runs (123 to 181 atoms): 517 to 908 s each on 16 vCPUs (AMD EPYC)."]}